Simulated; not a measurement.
{"material": "amorphous C₅₄B₄₆ at 2.424 g/cm³", "family": "covalent amorphous films", "design": {"base": "B", "second": "C", "second_percent": 54, "third": null, "third_percent": 0, "fourth": null, "fourth_percent": 0, "packing": 82}, "nominal_atomic_percent": {"B": 46.0, "C": 54.0}, "method": "Learned potentials (NEPs) cooled 6 melts of about 100 atoms (starting temperature 3600 to 4000 K) at 7.9 to 35 K/ps, at the design's density. Of several coolings of each, the amorphous one of lowest energy was annealed by the learned potential PET-MAD. The amorphous ones were 6 from NEP89. r²SCAN+rVV10 then relaxed each glass's atoms at 0 K. Springs hindered gas molecules from forming while it was hot, and where there is Si they also hinder any O from bonding to C or H. The density is an input. So fast a quench leaves far more dangling bonds than a real film has, and the composition may really crystallise or unmix. VASP then calculated the cells in r²SCAN+rVV10 at one k-point, without spin. A cell counts as relaxed if no force is over 0.15 eV/Å. A learned potential proposes how the ions follow a strain or a field, and directions in which it slides are pinned. That can leave one cell's modulus a fifth too high. The moduli are Voigt's averages, an upper bound. Neighbours are counted within 0.4 Å of the sum of their covalent radii but not across four-membered rings, and their means are over the atoms other than hydrogen. The mean bond length averages each kind of bond's median, and leaves out bonds to hydrogen. The formation energy is from the elements' crystals and molecules, whose runs had their own cutoff and k-meshes, with no correction. The electrons' responses are plain r²SCAN's. The spectrum is of independent electrons on a finer mesh, with the empty bands raised by HSE06's shift. The index is at 633 nm, from ε∞ in a finite field, with that spectrum's dispersion. A defect's absorption can pull a cell's index below √ε∞.", "check_against_measurements": {"summary": "Against measurements on deposited films, at their measured densities, this method's mean error, and its root-mean-square error in a change, were: Young's modulus 15% high and 31% (9 cases, and 4 with no value); index 31% high and 76% (10 cases, and 7 with no value); dielectric constant κ 4% low and 23% (13 cases, and 1 with no value). Over amorphous materials of all sorts, they were 1% high and 2% for 50 bond lengths, and 1% high and 13% for 53 coordination numbers. The index did no better than predicting no change. No formation energy or thermal conductivity was compared.", "properties": {"Young's modulus": {"bar": "missed, with an error in a change of 31%, against a bar of 22% and 143% for predicting no change", "least_change_taken_as_resolved": "37%"}, "dielectric constant κ": {"bar": "missed, with an error in a change of 23%, against a bar of 15% and 40% for predicting no change", "least_change_taken_as_resolved": "27%"}, "mean bond length": {"bar": "missed, with an error in a change of 2.7% among films, against a bar of 2% and 22% for predicting no change", "least_change_taken_as_resolved": "4%"}, "mean coordination number": {"bar": "missed, with an error in a change of 13% (15% among films), against a bar of 10% and 69% for predicting no change", "least_change_taken_as_resolved": "17%"}}, "failed": {"refractive index": "an error in a change of 76%, against a bar of 3.5% and 18% for predicting no change"}}, "density_g_per_cm3": {"mean": 2.424, "standard_error": 0.0, "cells": 6}, "youngs_modulus_gpa": {"mean": 308.838, "standard_error": 6.836, "cells": 6}, "mean_coordination": {"mean": 3.817, "standard_error": 0.073, "cells": 6}, "mean_bond_length_angstrom": {"mean": 1.597, "standard_error": 0.006, "cells": 6}, "formation_energy_ev_per_atom": {"mean": 0.374, "standard_error": 0.009, "cells": 6}, "pressure_gpa": {"mean": 0.426, "standard_error": 0.503, "cells": 6}, "reuss_lower_bound_on_youngs_modulus_gpa": 289.012, "neighbours": {"B": {"B": {"number": 0.855, "median_distance_angstrom": 1.842}, "C": {"number": 2.964, "median_distance_angstrom": 1.589}}, "C": {"B": {"number": 2.525, "median_distance_angstrom": 1.589}, "C": {"number": 1.29, "median_distance_angstrom": 1.494}}}, "notes_on_the_results": {"remarks": ["Cell 2 gave no response to a field. The electrons didn't reach self-consistency.", "Cell 3 gave no response to a field. Its ε∞ was very uneven or far too large, as a level in the gap can make it, and is left out.", "Cell 4 gave no response to a field. Its ε∞ was very uneven or far too large, as a level in the gap can make it, and is left out.", "HSE06's highest filled and lowest empty levels at Γ, which may be a defect's, lie 0.85, 0.90, 0.67, 0.86 eV apart in the cells. It puts the six levels on each side of the gap 0.58 eV further apart, on average, than r²SCAN does."]}, "run_times": ["melt and quenches on learned NEPs in LAMMPS, and an anneal on PET-MAD-S 1.6, 6 runs (100 atoms): 6,981 to 7,140 s each on 4 vCPUs (AMD EPYC).", "r²SCAN+rVV10 relaxation in VASP, 6 runs (100 atoms): 348 to 1,006 s each on 16 vCPUs (AMD EPYC, Intel Xeon).", "r²SCAN response to a field in VASP, 3 runs (100 atoms): 931 to 1,084 s each on 16 vCPUs (AMD EPYC).", "r²SCAN+rVV10 force constants in VASP, 3 runs (100 atoms): 456 to 692 s each on 16 vCPUs (AMD EPYC).", "r²SCAN+rVV10 elastic constants in VASP, 6 runs (100 atoms): 624 to 1,023 s each on 16 vCPUs (AMD EPYC).", "HSE06 levels in VASP, 4 runs (100 atoms): 53 to 88 s each on 16 vCPUs (AMD EPYC, Intel Xeon).", "r²SCAN optical spectrum in VASP, 4 runs (100 atoms): 156 to 233 s each on 16 vCPUs (AMD EPYC, Intel Xeon).", "r²SCAN response to a field in VASP, with no result: 1,385 s on 16 vCPUs (Intel Xeon)."]}